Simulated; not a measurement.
{"formula": "TiGeTe6", "space_group": "C2/m", "property": "lattice thermal conductivity", "of": {"temperature_K": 300}, "method": {"name": "the phonons' Boltzmann equation with three-phonon, four-phonon and isotope scattering, and wave-like tunnelling between branches, on forces from r²SCAN+rVV10", "program": "The DFT code, phono3py 4.13 and FourPhonon 1.3, with our own scripts for the force constants", "known_error": "In our test of r²SCAN+rVV10 near 300 K on 14 crystals of layers or chains, and none of molecules, it was typically a factor of 1.4 from the measured value, and mostly too high."}, "notes": ["The crystal is taken as perfectly ordered, and any mixing of its elements on one kind of site, as in a solid solution, would usually lower the conductivity, and greatly if their masses differ widely.", "The conductivity is a mean over directions, for the perfect lattice as it is at 0 K, whether or not that survives to this temperature.", "The force constants were fitted to the forces in 86 randomly displaced supercells, with Born charges found by perturbation theory with r²SCAN.", "Across weak bonds the value is the least sure: in three layered crystals, other random supercells moved it by 11 to 24%, and the ratio of the best direction to the worst by up to 37%.", "The strongest bonds set the cubic forces' share, which says little of a loosely held atom.", "The carriers' medians are weighted by the heat that each mode carries, and that of the free path needn't be the product of the other two. These medians follow whichever modes still carry the heat, so more scattering can raise them.", "The carriers' speed along a direction is only its part that way, and the figures that name no direction are of the mean.", "Branches are counted from the lowest at each wavevector.", "The phonons' mesh has 450 wavevectors, and a listed mode's share of the heat is that of all its equivalent wavevectors together. The modes nearest Γ also stand for the longer waves that the mesh misses, so their shares, and those of the lowest frequencies, depend on the mesh.", "Tunnelling between branches is in the conductivity, and is left out of the shares of the heat and of the medians.", "An element's sites are numbered in the order in which the structure lists them.", "Wavevectors q are in the reciprocal axes of the conventional cell.", "The values leave out spin–orbit coupling."], "caution": "The crystal's structure or ground state is in some doubt; see the notes after the results.", "values": {"conductivity_W_per_m_K": 1.7, "conductivity_by_axis_W_per_m_K": {"a": 0.56, "b": 3.7, "c": 0.72}, "principal_conductivities_W_per_m_K": [0.55, 0.72, 3.7], "isotopically_pure_conductivity_W_per_m_K": 1.7, "conductivity_in_100_nm_grains_W_per_m_K": 1.2, "conductivity_by_axis_within_one_100_nm_grain_W_per_m_K": {"a": 0.31, "b": 3.0, "c": 0.46}, "frequency_below_which_heat_is_carried_in_100_nm_grains_cm-1": {"50%": 42, "90%": 95}, "percent_of_heat_by_the_lowest_three_branches_in_100_nm_grains": 38, "lattice_thermal_diffusivity_mm2_per_s": 1.2, "isochoric_heat_capacity_MJ_per_m3_K": 1.34, "heat_carriers": {"median_free_path_nm": 25, "median_speed_km_per_s": 1.4, "median_lifetime_ps": 14, "percent_of_heat_capacity_that_carries_half_the_heat": 1.7}, "heat_carriers_along_the_best_direction": {"median_speed_km_per_s": 1.4, "median_lifetime_ps": 11, "percent_of_heat_capacity_that_carries_half_the_heat": 2.0}, "heat_carriers_along_the_worst_direction": {"median_speed_km_per_s": 1.0, "median_lifetime_ps": 59, "percent_of_heat_capacity_that_carries_half_the_heat": 0.11}, "frequency_below_which_heat_is_carried_cm-1": {"50%": 34, "90%": 87}, "percent_of_heat_by_frequency_cm-1": {"0 to 20": 27, "20 to 40": 28, "40 to 60": 27, "60 to 80": 5, "80 to 100": 6, "100 to 120": 2, "over 120": 4}, "percent_of_heat_by_branch": {"1": 17, "2": 15, "3": 15, "4": 8, "5": 5, "6": 6, "7 to 48": 33}, "modes_that_carry_the_most_heat": [{"branch": 3, "at": "q = (1/5, 1/15, 0)", "equivalent_wavevectors": 4, "frequency_cm-1": 22, "speed_km_per_s": 3.0, "lifetime_ps": 33, "percent_of_heat": 2.3}, {"branch": 3, "at": "q = (0, 1/15, 0)", "equivalent_wavevectors": 2, "frequency_cm-1": 21, "speed_km_per_s": 3.4, "lifetime_ps": 30, "percent_of_heat": 1.7}, {"branch": 3, "at": "q = (1/5, 0, 0)", "equivalent_wavevectors": 2, "frequency_cm-1": 11, "speed_km_per_s": 2.1, "lifetime_ps": 97, "percent_of_heat": 1.6}, {"branch": 1, "at": "q = (1/5, 0, 0)", "equivalent_wavevectors": 2, "frequency_cm-1": 5, "speed_km_per_s": 1.0, "lifetime_ps": 370, "percent_of_heat": 1.4}, {"branch": 1, "at": "q = (1/5, 1/15, 0)", "equivalent_wavevectors": 4, "frequency_cm-1": 12, "speed_km_per_s": 1.6, "lifetime_ps": 73, "percent_of_heat": 1.4}, {"branch": 2, "at": "q = (1/5, 1/15, 0)", "equivalent_wavevectors": 4, "frequency_cm-1": 13, "speed_km_per_s": 1.9, "lifetime_ps": 43, "percent_of_heat": 1.2}, {"branch": 1, "at": "q = (0, 1/15, 1/3)", "equivalent_wavevectors": 4, "frequency_cm-1": 12, "speed_km_per_s": 1.4, "lifetime_ps": 66, "percent_of_heat": 1.2}, {"branch": 3, "at": "q = (1/5, 0, −1/3)", "equivalent_wavevectors": 2, "frequency_cm-1": 17, "speed_km_per_s": 2.0, "lifetime_ps": 57, "percent_of_heat": 1.2}], "heat_capacity_weighted_anharmonic_linewidth_percent_of_frequency": 2.0, "cubic_forces_at_classical_thermal_displacements_percent_of_harmonic": 19, "four_phonon_percent_of_heat_carrying_phonons_scattering": 14, "tunnelling_percent_of_conductivity": 5}, "structure": {"cell": {"a": 14.289, "b": 3.916, "c": 17.631, "beta": 104.96}, "sites": [["Ti", "4i", 0.2357, 0, 0.2598], ["Ge", "4i", 0.2203, 0, 0.4066], ["Te", "4i", 0.0893, 0, 0.1163], ["Te", "4i", 0.1281, 0, 0.6545], ["Te", "4i", 0.1831, 0, 0.8202], ["Te", "4i", 0.3456, 0, 0.9812], ["Te", "4i", 0.3746, 0, 0.5361], ["Te", "4i", 0.4149, 0, 0.7459]], "relaxed_in": "r²SCAN+rVV10", "starting_structure": "a calculated one from the Materials Project"}, "ground_state": {"method": "r²SCAN+rVV10", "program": "dft", "energy_above_hull_meV_per_atom": 0, "magnetic_order": "none"}, "notes_on_the_results": {"notes": ["The direction of the lowest principal value lies 2° from the normal to b and c.", "The conductivity would be 24% higher without four-phonon scattering, and 6% lower in the relaxation-time approximation.", "Our own correction for the longest sound waves, which phono3py's mesh samples poorly, gives 9% of the conductivity.", "The grains' walls are taken to scatter every phonon. The conductivity in grains includes 0.08 W/(m K) of tunnelling, which was calculated again with the walls' scattering added to the modes' widths. The values by axis within one grain include tunnelling.", "Tunnelling isn't calculated again for the mean values without four-phonon scattering and with one isotope of each element, but is held at 0.08 W/(m K).", "By the fitted force constants, the lowest optical mode at Γ is 23 cm⁻¹, with 90% of its kinetic energy on Te (30% on Te4 and 18% on Te5); and the lowest mode of the waves that double the cell, at q = (0, 0, 1/2), is 12 cm⁻¹, moving the atoms mostly along a, with 96% of its kinetic energy on Te (36% on Te4 and 24% on Te1). Under 40 cm⁻¹ the fit can be off by tens of cm⁻¹, and can hide a weak instability. A mode can be low because its atoms are heavy, so these shares needn't show which atom is held most loosely.", "A separate calculation of its harmonic spectrum, by frozen waves, found no imaginary mode at its own wavevectors.", "The remaining notes are on the crystal's structure and ground state.", "In r²SCAN+rVV10, a gap as narrow as this crystal's is often half the real one, or less."]}, "run_times": {"this_property": ["Drawing of randomly displaced supercells: 1 s on 4 vCPUs (AMD EPYC).", "r²SCAN+rVV10 single point, 90 runs: from 34 s (80 atoms, 2×2×2 k-mesh) to 94 s (80 atoms, 20 k-points) on 16 vCPUs (AMD EPYC), summing to 91 min.", "r²SCAN DFPT permittivity and Born charges with their ground state (16 atoms, 90 k-points, 240-point k-mesh for the density and further k-points of its own for the field's response): 4.0 min on 16 vCPUs (AMD EPYC).", "phono3py and FourPhonon, phonon Boltzmann transport with three-phonon scattering and randomly sampled four-phonon processes, after a fit of force constants to given forces (16 atoms, 450 three-phonon q-points): 6.1 min on 16 vCPUs (AMD EPYC).", "Together these used 27 vCPU-hours."]}}